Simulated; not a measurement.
{"formula": "Co", "space_group": "P6_3/mmc", "property": "relaxed structure and ground state", "method": {"name": "BEEF-vdW", "program": "VASP 6.6.1", "in_general": "The crystal is relaxed with density functional theory in VASP, a plane-wave PAW code, using BEEF-vdW, a nonlocal van der Waals functional that was trained on molecules, solids and surfaces, with spin. DFT starts from a learned potential's guess (PET-MAD or PET-OMat) where that lies near the starting structure, and from the starting structure too where the guess goes far. A few collinear magnetic orders are tried wherever a moment survives, and the relaxation keeps the starting symmetry unless such an order lowers it. All this is at 0 K, for perfectly ordered crystals, without zero-point energy, spin–orbit coupling or a Hubbard U. VASP gives the energies, forces and stresses, and our own optimiser moves the atoms and the cell, with the stress corrected for the finite cutoff."}, "values": {"volume_Å3_per_atom": 11.08, "density_g_per_cm3": 8.83, "formation_energy_eV_per_atom": 0.0, "band_gap_eV": 0.0, "magnetic_order": "ferromagnetic", "net_spin_moment_μB_per_formula_unit": 1.66, "largest_atomic_spin_moment_μB": 1.76}, "structure": {"cell": {"a": 2.511, "c": 4.058}, "sites": [["Co", "2c", "1/3", "2/3", 0.25]], "relaxed_in": "BEEF-vdW", "starting_structure": "a measured one from the Crystallography Open Database", "before_relaxation": {"space_group": "P6_3/mmc", "cell": {"a": 2.507, "c": 4.07}, "sites": [["Co", "2c", "1/3", "2/3", 0.25]]}}, "measured": ["Measured at an unlisted temperature: a = 2.507 Å and c = 4.070 Å (Taylor and Floyd, Acta Crystallographica, 1950; COD 9010967). The relaxed volume is the same."], "notes_on_the_results": {"notes": ["Relaxed Co: space group P6_3/mmc, 2 atoms in the primitive cell, 11.08 Å³ per atom, 8.83 g/cm³", "Neighbours: Co has 12 Co (6 at 2.49 and 6 at 2.51 Å) [anticuboctahedron].", "Formation energy: 0.000 eV per atom, from ferromagnetic hcp Co (space group P6_3/mmc).", "Magnetism: ferromagnetic, with a net moment of 1.66 μB per formula unit (μ₀M = 1.747 T). The moments within atomic spheres, whose radii are about 0.4 of each atom's shortest bond and so grow with it, are Co 1.76 μB.", "This is the lowest state found from eight collinear starts. On the structure relaxed from parallel spins, rougher runs with fewer k-points give the states these energies in meV per Co, by the share of Co–Co pairs that are opposed: parallel, 0; half at 2.49 Å, none at 2.51 Å and half at 3.54 Å, +143; 1/3 at 2.49 Å, 2/3 at 2.51 Å and all at 3.54 Å (1.4 μB on Co), +239; 2/3 at 2.49 Å, 2/3 at 2.51 Å and 1/3 at 3.54 Å (1.3 μB on Co), +266; all at 2.49 Å, none at 2.51 Å and all at 3.54 Å (1.3 μB on Co), +282. With each relaxed and with the full k-points, the best other state lies 121 meV per Co higher. The list leaves out further states, from +288 up.", "Band gap (BEEF-vdW): none, so it is a metal. The density of states at the Fermi level, averaged over about 0.1 eV, is 0.88 per eV per atom. Its spin polarisation is 68%, in favour of the minority spin."]}, "run_times": {"this_calculation": ["VASP, BEEF-vdW single point, 11 runs (light settings): from 16 s (2 atoms, 2,250 k-points) to 7.0 min (8 atoms, 640 k-points, spin-polarised) on 16 vCPUs, summing to 16 min.", "The learned potential PET-OMat, finite-difference Hessian to precondition DFT's relaxation, 4 runs: from 9 s to 12 s (both of those: 4 atoms) on 4 vCPUs (AMD EPYC), summing to 44 s.", "VASP, BEEF-vdW relaxation, 4 runs (spin-polarised): from 2.6 min (2 atoms, 5,733 k-points, 3 steps) to 6.9 min (4 atoms, 3,024 k-points, 3 steps) on 16 vCPUs, summing to 16 min.", "VASP, BEEF-vdW single point with band energies (2 atoms, 5,733 k-points, bands at 356 k-points, spin-polarised): 55 s on 16 vCPUs (Intel Xeon).", "Together these used 8.9 vCPU-hours."]}}